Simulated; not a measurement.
{"formula": "NaBeB3O6", "space_group": "Pna2_1", "property": "relaxed structure and formation energy", "method": {"name": "r²SCAN", "program": "dft", "known_error": "On oxides and halides in our tests, it missed measured formation enthalpies by 0.07 eV per atom and volumes by 1% on average. Its competing phases and elements may have used any of our builds. Put on one zero, their energies agreed within 0.13 meV per atom in nine of ten, but about one magnetic run in fifty ended in another state."}, "notes": ["A learned potential took the relaxation's first steps, and DFT finished it. No distortion of lower symmetry was looked for, except any that an order of spins or orbitals brings, so the crystal may be unstable against one.", "The hull is built from a list of measured and predicted phases of these elements, in the same method. Most of those were relaxed by a learned potential and then loosely by DFT, which in a few left the potential's cell as it was.", "A label such as B1 counts that element's sites, in the structure's order.", "The formation energy is relative to bcc Na, hcp Be, α-rhombohedral B and O₂ molecules.", "Our list of phases has no other structure of this formula, so none was compared.", "The gap in r²SCAN is typically 20 to 30% too narrow, by our tests."], "values": {"formation_energy_eV_per_atom": -2.625, "energy_above_hull_meV_per_atom": 9, "cohesive_energy_eV_per_atom": 6.31, "band_gap_eV": 6.06, "gap_is_direct": true, "least_direct_gap_eV": 6.06, "density_g_per_cm3": 2.25, "volume_Å3_per_atom": 10.77, "magnetic_order": "none", "dimensions_of_bonding": 3, "is_polar": true, "nearest_neighbours_Å": {"B–O": 1.33, "Be–O": 1.59, "Na–O": 2.33}, "neighbours": {"Na": "7 O (4 at 2.33 to 2.56 and 3 at 2.86 to 3.14 Å) and 1 Be at 2.99 Å [2 more O at 3.42 to 3.45 Å]", "Be": "4 O (1 at 1.59, 1 at 1.61 and 2 at 1.66 Å) [BeO₄ tetrahedron, angles 107 to 113°]", "B1, B2 and B3": "3 O at 1.33 to 1.40 Å", "O1 and O5": "2 B at 1.38 to 1.40 Å (122 to 123° apart) and 1 Na at 2.40 to 2.56 Å", "O2": "1 B at 1.35 Å and 2 Be at 1.66 Å", "O3": "2 B at 1.39 Å (128° apart) and 2 Na at 2.86 and 3.14 Å", "O4": "1 B at 1.33 Å, 1 Be at 1.59 Å and 1 Na at 2.35 Å", "O6": "1 B at 1.33 Å, 1 Be at 1.61 Å and 2 Na at 2.33 and 2.92 Å"}, "shortest_distances_of_other_pairs_Å": {"Be–Be": 2.93, "Na–B": 2.96}, "lowest_mixture_of_other_formulas": [{"formula": "Na2B8O13", "space_group": "P2_1/c", "share_of_atoms": 0.418, "formation_energy_eV_per_atom": -2.567, "structure_is_from": "the Materials Project"}, {"formula": "Na3B7O12", "space_group": "P-1", "share_of_atoms": 0.4, "formation_energy_eV_per_atom": -2.548, "structure_is_from": "the Materials Project"}, {"formula": "BeO", "space_group": "P6_3mc", "share_of_atoms": 0.182, "formation_energy_eV_per_atom": -2.978, "structure_is_from": "the Materials Project"}], "energy_above_that_mixture_meV_per_atom": 9}, "measured": ["Measured at an unlisted temperature: a = 9.153 Å, b = 11.934 Å and c = 4.372 Å (Wang et al., Journal of the American Chemical Society, 2010; COD 4102581). The relaxed volume is 0.8% smaller. In the measured cell, the relaxed fractional coordinates put every atom within 0.04 Å of its measured place.", "Measured: volume 10.85 Å³/atom (293 K, diffraction)."], "structure": {"cell": {"a": 9.2, "b": 11.881, "c": 4.335}, "sites": [["Na", "4a", 0.1744, 0.1121, 0], ["Be", "4a", 0.0911, 0.5436, 0.0622], ["B", "4a", 0.0683, 0.7574, 0.1091], ["B", "4a", 0.083, 0.3356, 0.2274], ["B", "4a", 0.2222, 0.8976, 0.3869], ["O", "4a", 0.029, 0.2392, 0.3617], ["O", "4a", 0.0382, 0.4409, 0.2978], ["O", "4a", 0.1039, 0.8651, 0.2105], ["O", "4a", 0.1134, 0.6612, 0.2321], ["O", "4a", 0.1948, 0.3131, 0.0238], ["O", "4a", 0.2442, 0.506, 0.9164]], "relaxed_in": "r²SCAN", "before_relaxation": {"source": "a measured one from the Crystallography Open Database", "space_group": "Pna2_1", "cell": {"a": 9.153, "b": 11.934, "c": 4.372}, "sites": [["Na", "4a", 0.173, 0.111, 0], ["Be", "4a", 0.0916, 0.5427, 0.0551], ["B", "4a", 0.0691, 0.7554, 0.1058], ["B", "4a", 0.0839, 0.3359, 0.2257], ["B", "4a", 0.2217, 0.8962, 0.3859], ["O", "4a", 0.0298, 0.2403, 0.3622], ["O", "4a", 0.0378, 0.4411, 0.292], ["O", "4a", 0.1032, 0.8626, 0.2081], ["O", "4a", 0.1156, 0.66, 0.2233], ["O", "4a", 0.1957, 0.3122, 0.0242], ["O", "4a", 0.2452, 0.5038, 0.9087]]}}, "notes_on_the_results": {"notes": ["Through its 7 O, Na shares edges with 1 Be and 2 B, and corners with 4 Na, 1 Be and 7 B. Through its 4 O, Be shares an edge with 1 Na, and corners with 1 Na, 2 Be (Be–O–Be 123°) and 4 B. Through its 3 O, B1 shares corners with 4 Na, 1 Be and 2 B (B–O–B 122 to 128°). Through its 3 O, B2 shares an edge with 1 Na, and corners with 2 Be and 2 B (B–O–B 122 to 123°). Through its 3 O, B3 shares an edge with 1 Na, and corners with 3 Na, 1 Be and 2 B (B–O–B 123 to 128°).", "The relaxed crystal is itself among the listed phases, one from the Materials Project, and the Materials Project or the COD lists a sample in its space group.", "No moments survive from a start with parallel spins.", "The band gap is direct, at Γ."]}, "run_times": {"relaxation_and_ground_state": ["The learned potential PET-MAD, first guess at the structure, which DFT may not use (44 atoms): 26 s on 4 vCPUs (AMD EPYC).", "r²SCAN single point, 2 runs (44 atoms): 19 s (24 k-points, spin-polarised) and 19 s (84 k-points) on 16 vCPUs (AMD EPYC).", "r²SCAN relaxation (44 atoms, 24 k-points, 7 steps): 20 s on 16 vCPUs (AMD EPYC).", "r²SCAN single point with band energies, 2 runs (44 atoms, 24 k-points): 21 s (bands at 19 k-points) and 31 s (bands at 54 k-points) on 16 vCPUs (AMD EPYC).", "Together these used 31 vCPU-minutes."]}}